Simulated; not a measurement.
{"formula": "Ba3Al(BO3)3", "space_group": "R-3", "property": "point defect", "of": {"defect": "Ba vacancy"}, "method": {"name": "DD-RSH-CAM supercell at one k-point, with the atoms held where r²SCAN left them after a search in PBEsol, and corrected for its size", "program": "VASP 6.6.1, with our DFT code for the band gap and the permittivities, and pydefect 0.10.1 for the correction"}, "notes": ["Charges from +4 to −2 were calculated, in a supercell of 128 atoms whose images lie 12.6 Å apart. There, at one mean-value k-point, away from Γ, VASP relaxed 66 defect structures with PBEsol, and then, with r²SCAN, the best at each charge that the defect held. A relaxation stops, often at its first step in the second functional, once it is predicted to gain under 4 meV more in the first or 8 meV in the second, and that gain is counted. One that runs out of steps may have up to 50 meV left. The size correction (after Kumagai and Oba) uses a static permittivity of 10.1 to 10.5 by axis.", "At a charge of 0 or above, the vacancy's holes can bond the anions around it in many ways. So further starting structures brought those anions together, or moved one towards the empty site. The most promising new structures, if any, were also relaxed in r²SCAN, and count where it finds them clearly lower. A still lower one isn't ruled out.", "Only the nearest neighbours are listed, so longer bonds may be left out.", "In our tests on nine oxides of Zn, Cd or main-group metals, DD-RSH-CAM's gap was always wider than the measured one, by 0.7 eV on average. So this gap may be too wide, and levels may lie nearer one edge or both than is given.", "The remaining notes are on the crystal's structure and ground state.", "The gap in r²SCAN is typically 20 to 30% too narrow, by our tests."], "caution": "Some of these results are doubtful; see the notes after them.", "structure": {"cell": {"a": 12.593, "c": 9.005}, "sites": [["Ba", "18f", 0.0377, 0.4717, 0.3012], ["Al", "3a", 0, 0, 0], ["Al", "3b", 0, 0, 0.5], ["B", "18f", 0.051, 0.173, 0.2333], ["O", "18f", 0.0153, 0.2562, 0.1935], ["O", "18f", 0.0268, 0.8914, 0.1315], ["O", "18f", 0.044, 0.1422, 0.3821]], "relaxed_in": "r²SCAN", "starting_structure": "a guess, made by putting other elements into another crystal's structure, and relaxing or resizing it with learned potentials"}, "values": {"host_band_gap_eV": 8.27, "stable_charges": null, "transition_levels": [{"charges": "+3/+1", "above_valence_band_eV": null, "below_conduction_band_eV": null}, {"charges": "+1/-1", "above_valence_band_eV": null, "below_conduction_band_eV": null}, {"charges": "-1/-2", "above_valence_band_eV": 2.69, "below_conduction_band_eV": 5.57}]}, "ground_state": {"method": "r²SCAN", "program": "our DFT code", "energy_above_hull_meV_per_atom": 2, "magnetic_order": "none"}, "notes_on_the_results": {"notes": ["VASP then ran DD-RSH-CAM on five of the defect's structures and on the perfect cell, with the atoms held. Those are the states that were stable in r²SCAN or might become so, and the hybrid hasn't tested any other charge. The valence-band top is the perfect cell's highest level, moved by r²SCAN's step from its k-point to the true top, and the gap of 8.3 eV is DD-RSH-CAM's by our DFT code. DD-RSH-CAM's share of exact exchange falls from 100% at short range to 31% at long range, which is the inverse of the crystal's electronic permittivity, and is half way between at 0.3 Å.", "As the Fermi level rises through the gap, the defect's charge seems to go from +3 to +1, then −1, then −2. (+3/+1) isn't settled: at a charge of +2, a further electron may well be held like the one before it, but this method can't show by how much. Whatever that state's energy, the charges +3 and +1 cross 1.80 eV above the valence-band top and 6.47 eV below the conduction-band bottom. The charge of +1 may not be stable at all, since the state at a charge of +2 may lie lower. (+1/−1) isn't settled: at a charge of 0, a further hole may well be held like the one before it, but this method can't show by how much. Whatever that state's energy, the charges +1 and −1 cross 2.44 eV above the valence-band top and 5.82 eV below the conduction-band bottom, so the acceptor level is at least that deep. The charge of +1 may not be stable at all, since the state at a charge of 0 may lie lower. (−1/−2) lies 2.69 eV above the valence-band top and 5.57 eV below the conduction-band bottom.", "Counting from the valence-band top, the study from r²SCAN's energies, in HSE06's gap of 6.3 eV, has (+3/+1) unsettled at 0.32 eV; (+1/−1) unsettled at 0.59 eV; (−1/−2) at 1.90 eV. That puts (−1/−2) 4.44 eV below HSE06's conduction-band bottom. That study's energy at a charge of −1 isn't plain r²SCAN's, whose self-interaction tends to spread a carrier. The trapped hole's energy is taken from its orbital, as calculated in the same structure without that carrier. Not all of that study's levels are settled.", "At a charge of −2, its 9 nearest O (at first 2.72 to 2.96 Å away) move about 0.1 Å outwards, and its 3 nearest B (at first 3.00 to 3.18 Å away) move by under 0.05 Å on average. At a charge of −1, with one unpaired electron and 78% of the atoms' spin on one O, its 9 nearest O (at first 2.72 to 2.96 Å away) move by up to 0.2 Å outwards and 0.1 Å inwards, and its 3 nearest B (at first 3.00 to 3.18 Å away) move by under 0.05 Å on average. At a charge of +1, with one unpaired electron and 95% of the atoms' spin on two O, one O atom nearby moves 2.2 Å, and then has 1 O at 1.35 Å. At a charge of +3, with one unpaired electron and 95% of the atoms' spin on two O, one O atom nearby moves 2.3 Å, and then has 1 O at 1.34 Å, and 4 atoms have between them formed 2 O–O bonds of 1.34 to 1.53 Å.", "At a charge of +1, DD-RSH-CAM leaves a force of 3.2 eV/Å, net of any in the perfect cell, on an atom, so that state might gain up to some tenths of an eV by relaxing. With self-interaction taken out, the study in r²SCAN traps a hole 1.90 eV from the valence-band top, at a charge of −1. Methods can differ by half an eV or more on such a carrier, even on one structure."], "on_the_method": {"known_error": "This sort of defect wasn't checked systematically, but donors' levels deeper than 0.1 eV were 0.4 eV from measured ones on average, and anion vacancies' 0.2 eV."}}, "run_times": {"this_property": ["Our DFT code, r²SCAN DFPT permittivity and Born charges with their ground state (32 atoms, 3×3×3 k-mesh, further k-points of its own for the field's response): 15 s on 16 vCPUs (AMD EPYC).", "Our DFT code, RPA@r²SCAN dielectric matrix at one q-point with its ground state (32 atoms, 1 k-point, 1,720 empty bands, 150 eV screening cutoff): 66 s on 16 vCPUs (Intel Xeon).", "Our DFT code, DD-RSH-CAM single point (32 atoms, 3×3×3 k-mesh): 1.8 min on 16 vCPUs (Intel Xeon).", "Our DFT code, DD-RSH-CAM's screened stand-in single point with band energies (32 atoms, 3×3×3 k-mesh, bands at 1 k-point): 2.0 min on 16 vCPUs (Intel Xeon).", "Our DFT code, r²SCAN single point (32 atoms, 3×3×3 k-mesh): 16 s on 4 vCPUs (AMD EPYC).", "Our DFT code, HSE06 single point with band energies (32 atoms, 3×3×3 k-mesh, bands at 1 k-point): 84 s on 16 vCPUs (AMD EPYC).", "Our DFT code, r²SCAN single point with band energies (32 atoms, 54 k-points, bands at 4 k-points): 10 s on 16 vCPUs (AMD EPYC).", "Our DFT code, r²SCAN DFPT Γ-point phonons, permittivity and Born charges with their ground state (32 atoms, 3×3×3 k-mesh, further k-points of its own for the field's response): 43 s on 16 vCPUs (AMD EPYC).", "pydefect, finite-size charge corrections, 65 runs: 2 to 5 s each on 4 vCPUs, summing to 2.6 min.", "Its runs, timed or not, include those on the perfect crystal, and the semilocal search for the defect's structures."]}}